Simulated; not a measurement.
{"film": "amorphous In–Zn oxide (In:Zn = 1:2)", "defect": "one added H", "method": "Plane-wave PAW DFT in VASP 6.6.1, with the potentials In_d, Ga_d_GW, Zn, O and H, at 450 eV, in a periodic amorphous cell of about 72 metal atoms, made self-consistent at the one k-point (¼, ¼, ¼). Each run begins with a rough one in PBEsol, which in a charged cell gives a BRMIX warning, as it starts from neutral atoms. Every run is a single point at a structure that r²SCAN relaxed in our DFT code, in a cell that a learned potential had quenched. A defect's structure is a minimum from a search about one site. It needn't be the lowest there, nor its charge the stable one. The cell has one defect for about 100 O, and a uniform background cancels any charge. Its O are matched to the perfect film's by the least movement, which also names any vacant site, and a distance from the defect is from the nearest of that site and its H. r²SCAN and LAK are meta-GGAs, and HSE06 is a screened hybrid. A quadrupole coupling, as NMR sees it, is C_Q = eQV_zz/h, where V_zz is the largest principal value in size of the electric field gradient at the nucleus, with the atoms at rest and no spin. η is that tensor's asymmetry, from 0 to 1, and near 1 the sign of C_Q means little. Q is 2.85783 for ²H, −25.58 for ¹⁷O, 772 for ¹¹⁵In, 107 for ⁷¹Ga and 122 for ⁶⁷Zn, in mb (Pyykkö, Mol. Phys. 116, 1328, 2018), the last good to 8%. The cores are frozen, so their polarisation is left out. The atoms described are any H, any hydroxyl's O, the nearest metal to any H on metal and, where electrons are trapped, the nearby metal or pair of metals whose spheres gain most s electrons in r²SCAN. Beside an H, those must also match the metals that hold the electrons in our DFT code. If that leaves no O or no metal, the most changed one is added, which is that within 4 Å whose 1s level the defect moves most, up or down. In, Ga and Zn count as bonded to O within 2.65, 2.35 and 2.5 Å, and to H within 2.45, 2.2 and 2.25, and H to O within 1.3.", "film's_making": "The film is modelled by 7 cubic, periodic and stoichiometric cells of 156 atoms, with no surface and no hydrogen of their own. A learned potential cooled each from a melt, at 10 K/ps from 1,900 to 700 K, at no pressure. 1 more of this film's cells was dropped for beginning to crystallise. r²SCAN relaxed the cells to zero pressure, though a cube keeps a shear stress of about 1 GPa, and aged them: it put a vacancy (neutral, and +2) or a proton at each O, or a hydride beside each metal atom, relaxed, undid that and relaxed again, and kept any form that was over 0.04 eV lower with no O–O or metal–metal bond. A wider search can still find lower ones. A sputtered or ALD film isn't made so, and its structure may differ.", "known_errors": "Against PySCF's r²SCAN with all electrons in 11 small molecules, the gradients at In, Ga and Zn were on average 10 to 12% too small with the usual potentials, and 2 to 4% with semicore ones, which free the next s and p shells. With either they were about 4% too small at O, and 3% too large at H. In four cells of amorphous InGaZnO₄, semicore potentials raised In's by 10%, Ga's by 9% and Zn's by 4%. No value here is corrected for that. In five defects' cells with the usual potentials, a cutoff of 600 eV or four k-points moved an element's in r²SCAN by under 1% on average. No larger cell was tried, and no second code has repeated a film.", "lab_check": "Against seven measured couplings of Zn, Ga and O in crystalline oxides and hydroxides, r²SCAN's median miss was 20%, which misses our bar of 15%, LAK's 20% and HSE06's 18%. r²SCAN's were 20 to 26% too small at three Ga, 43% at the one Zn, and up to 17% too large at three O. With semicore potentials, which we tried afterwards, its median miss was 18%. We found none at In or H, or in a film.", "series": "Quadrupole couplings: added H atoms in amorphous In–Zn oxide (In:Zn = 1:2)", "cell": {"name": "cell 3, site 97", "atoms_with_no_defect": "In24 Zn48 O84", "side_Å": 12.44, "film's_density_g/cm³": 6.17}, "charge": "−1", "hydrogen_is": "H on metal", "atoms_within_4_Å_of_the_defect_or_described_below,_by_their_numbers_in_this_cell,_xyz_in_Å": "H 156: 0.00 0.00 0.00; Zn 59: 1.08 0.89 0.88; Zn 31: 0.42 -1.65 -0.63; O 128: -0.82 -2.10 0.87; O 97: 1.44 1.90 -1.16; O 129: 1.19 -0.72 -2.29; O 89: -2.52 1.29 0.53; In 0: -2.62 -0.80 0.97; O 109: 1.25 -0.04 2.73; Zn 51: 0.06 -1.53 2.60; O 140: 3.05 0.45 0.82; Zn 37: -2.00 2.08 -1.37; Zn 28: 0.65 1.14 -2.91; O 116: 0.40 2.51 1.96; O 90: 2.14 -2.69 -0.35; O 133: -0.76 -2.79 -1.95; Zn 55: 3.39 -1.25 -0.10; O 154: -1.91 -1.04 2.93; In 9: -1.71 2.84 1.85; O 147: -1.35 3.60 -0.31; O 119: -0.69 2.67 -2.78; In 12: 3.46 1.59 -0.99; O 113: -3.60 -1.50 -0.78", "about_this_form": ["This form came from a search for H on metal, which usually isn't the lowest at this charge: in r²SCAN a hydroxyl beside a metal–metal bond is often lower."], "nuclei": [{"nucleus": "²H of atom 156", "is": "an H on metal", "neighbours_(and_how_many_O_each_metal_has)": "Zn at 1.65 Å (4 O), Zn at 1.81 Å (4 O); nearest O at 2.42 and 2.65 Å", "C_Q_MHz": {"r²SCAN": 0.052, "LAK": 0.054, "HSE06": 0.054}, "η": {"r²SCAN": 0.38, "LAK": 0.37, "HSE06": 0.41}}, {"nucleus": "¹⁷O of atom 97", "is": "the most changed O within 4 Å", "neighbours_(and_how_many_O_each_metal_has)": "In at 2.05 Å (5 O), Zn at 2.07 Å (5 O), In at 2.07 Å (6 O), Zn at 2.31 Å (4 O)", "from_the_defect_Å": 2.65, "in_the_perfect_film": "Zn at 2.02 Å (4 O), In at 2.09 Å (5 O), In at 2.13 Å (6 O), Zn at 2.22 Å (5 O)", "moved_from_there_Å": 0.26, "in_the_perfect_film_in_r²SCAN": {"C_Q_MHz": 2.21, "η": 0.12}, "C_Q_MHz": {"r²SCAN": -2.43, "LAK": -2.22, "HSE06": -2.68}, "η": {"r²SCAN": 0.75, "LAK": 0.83, "HSE06": 0.63}}, {"nucleus": "⁶⁷Zn of atom 59", "is": "the nearest metal to an H on metal", "neighbours": "O at 2.02, 2.06, 2.08 and 2.31 Å; H at 1.65 Å; nearest metal Zn at 3.02 Å", "from_the_defect_Å": 1.65, "in_the_perfect_film": "O at 1.98, 1.99, 2.00 and 2.02 Å; nearest metal In at 2.98 Å", "moved_from_there_Å": 0.36, "in_the_perfect_film_in_r²SCAN": {"C_Q_MHz": 42.6, "η": 0.08}, "C_Q_MHz": {"r²SCAN": -10.3, "LAK": -10.8, "HSE06": -11.1}, "η": {"r²SCAN": 0.81, "LAK": 0.79, "HSE06": 0.75}}], "other_atoms_within_4_Å": {"columns": "the atom (and its neighbours), its distance from the defect in Å, C_Q in MHz in the perfect film in r²SCAN, the same here in r²SCAN, LAK and HSE06, and η here in r²SCAN", "rows": ["Zn 31 (4 O and 1 H, was 4 O) 1.81 25.1 -15.8 -16.1 -16.1 0.51", "O 128 (In2Zn2) 2.42 -1.52 1.44 1.42 1.57 0.37", "O 129 (In2Zn2) 2.68 2.75 2.38 2.31 2.40 0.87", "O 89 (In2Zn2) 2.88 2.36 2.64 2.47 2.82 0.48", "In 0 (5 O) 2.91 -161 -181 -179 -191 0.42", "O 109 (In2Zn2) 3.00 -1.48 2.26 2.19 2.39 0.88", "Zn 51 (4 O) 3.02 21.0 19.6 20.1 20.0 0.93", "O 140 (In2Zn2) 3.19 2.74 -2.47 -2.33 -2.67 0.71", "Zn 37 (4 O) 3.20 42.8 44.4 45.3 44.7 0.39", "Zn 28 (5 O) 3.20 -16.7 19.3 19.8 19.3 0.22", "O 116 (In2Zn2) 3.21 1.27 1.21 1.14 1.24 0.57", "O 90 (Zn4) 3.45 1.91 1.61 1.56 1.65 0.49", "O 133 (In2Zn2) 3.49 -1.40 -1.22 -1.22 -1.28 0.73", "Zn 55 (4 O) 3.61 -14.8 -15.0 -15.2 -15.6 0.73", "O 154 (In2Zn2) 3.65 1.56 1.64 1.61 1.68 0.16", "In 9 (5 O, was 6 O) 3.80 134 139 138 148 0.78", "O 147 (In2Zn2) 3.85 1.60 1.43 1.37 1.47 0.57", "O 119 (In2Zn2) 3.92 -2.84 -2.87 -2.76 -2.99 0.86", "In 12 (5 O) 3.93 213 -147 -145 -156 0.93", "O 113 (InZn3) 3.98 1.42 1.32 1.24 -1.45 0.99"]}, "run_times": ["r²SCAN ground state, with core levels and field gradients, in VASP, 2 runs (156 to 157 atoms): 585 to 632 s each on 16 vCPUs (AMD EPYC, Intel Xeon).", "LAK ground state, with core levels and field gradients, in VASP (157 atoms): 376 s on 16 vCPUs (AMD EPYC).", "HSE06 ground state, with core levels and field gradients, in VASP (157 atoms): 1,806 s on 16 vCPUs (AMD EPYC)."]}